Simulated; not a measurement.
{"series": "The ions of Zr(NMe2)(OH)ₙ, in the gas", "what_changes": "the number of OH ligands, n", "about": "These values are gathered from the members' own records, and the series may have further members that aren't given here. A pair of members is compared in the methods that have both. The methods disagree on it if two put it in opposite orders, each by more than any stated margin, and it's otherwise too close to tell if one is within that margin. Signs are counted likewise. A percentage is null where the mean size is within the margin. Agreement between methods doesn't show that they're right.", "quantities": [{"quantity": "the vertical ionisation energy, in eV", "methods_and_checks": ["Single points in PySCF, in a triple-zeta basis with diffuse functions (quadruple zeta for CCSD(T)), on ωB97X-D3(BJ) structures, with a shared spin–orbit shift and, unless the value is vertical, zero-point energy. A member may never have been made. The check that follows covers only the members that are marked as within it. On 24 measured vertical ionisation energies of transition metals' compounds (d⁰ and d¹⁰ halides and oxides, metallocenes and two carbonyls), ωB97M-V is off by a mean of 0.22 eV (2.3%), which passes the limit of 5% that was set beforehand, as do its trends."], "members": [{"member": "Zr(NMe2)", "note": "The methods disagree on the spin of Zr(NMe2): the quartet is lower in r²SCAN-D4, by up to 0.06 eV. The relaxed Zr(NMe2) is taken as the doublet in every method.", "ωB97M-V": 5.84, "PBE0-D3(BJ)": 5.59, "r²SCAN-D4": 5.56, "B2GP-PLYP-D3(BJ)": 5.71, "CCSD(T)": 5.94}, {"member": "Zr(NMe2)(OH)", "note": "The methods disagree on the spin of Zr(NMe2)(OH): the triplet is lower in PBE0-D3(BJ) and r²SCAN-D4, by up to 0.05 eV. The relaxed Zr(NMe2)(OH) is taken as the singlet in every method. In ωB97M-V, Zr(NMe2)(OH) is a mixture of spins (⟨S²⟩ is 0.56, against 0.00 for a pure singlet), and no energy is corrected for that.", "ωB97M-V": 5.91, "PBE0-D3(BJ)": 5.86, "r²SCAN-D4": 5.83, "B2GP-PLYP-D3(BJ)": 5.88, "CCSD(T)": 6.02}, {"member": "Zr(NMe2)(OH)2", "ωB97M-V": 5.96, "PBE0-D3(BJ)": 5.98, "r²SCAN-D4": 5.97, "B2GP-PLYP-D3(BJ)": 5.92, "CCSD(T)": 5.98}, {"member": "Zr(NMe2)(OH)3", "ωB97M-V": 8.02, "PBE0-D3(BJ)": 7.88, "r²SCAN-D4": 7.76, "B2GP-PLYP-D3(BJ)": 8.04, "CCSD(T)": 8.14}], "agreement": {"margin": 0.05, "all methods": {"on_each_member's_sign": {"agree": 4, "disagree": 0}, "on_each_pair's_order": {"agree": 4, "disagree": 0, "too_close_to_tell": 2}}, "PBE0-D3(BJ) against ωB97M-V": {"on_each_member's_sign": {"agree": 4, "disagree": 0}, "on_each_pair's_order": {"agree": 5, "disagree": 0, "too_close_to_tell": 1}, "mean_difference": -0.105, "mean_absolute_difference_as_percent_of_the_mean_size": 1.8, "mean_absolute_difference_in_changes_between_members_as_percent_of_their_mean_size": 13.7}, "r²SCAN-D4 against ωB97M-V": {"on_each_member's_sign": {"agree": 4, "disagree": 0}, "on_each_pair's_order": {"agree": 5, "disagree": 0, "too_close_to_tell": 1}, "mean_difference": -0.153, "mean_absolute_difference_as_percent_of_the_mean_size": 2.4, "mean_absolute_difference_in_changes_between_members_as_percent_of_their_mean_size": 15.9}, "B2GP-PLYP-D3(BJ) against ωB97M-V": {"on_each_member's_sign": {"agree": 4, "disagree": 0}, "on_each_pair's_order": {"agree": 5, "disagree": 0, "too_close_to_tell": 1}, "mean_difference": -0.045, "mean_absolute_difference_as_percent_of_the_mean_size": 0.9, "mean_absolute_difference_in_changes_between_members_as_percent_of_their_mean_size": 7.0}, "CCSD(T) against ωB97M-V": {"on_each_member's_sign": {"agree": 4, "disagree": 0}, "on_each_pair's_order": {"agree": 4, "disagree": 0, "too_close_to_tell": 2}, "mean_difference": 0.0875, "mean_absolute_difference_as_percent_of_the_mean_size": 1.4, "mean_absolute_difference_in_changes_between_members_as_percent_of_their_mean_size": 4.7}}}, {"quantity": "the adiabatic ionisation energy, in eV", "methods_and_checks": ["Single points in PySCF, in a triple-zeta basis with diffuse functions (quadruple zeta for CCSD(T)), on ωB97X-D3(BJ) structures, with a shared spin–orbit shift and, unless the value is vertical, zero-point energy. A member may never have been made. Each ion has the lowest form that any start reached. Other isomers weren't searched for, and may lie lower. The check that follows covers only the members that are marked as within it. On 23 measured adiabatic ionisation energies of transition metals' compounds (small oxides, carbonyls, Cp compounds and three monofluorides), ωB97M-V is off by a mean of 0.22 eV (2.9%), which passes the limit of 5% that was set beforehand, as do its trends."], "members": [{"member": "Zr(NMe2)", "note": "Zr(NMe2)⁺ has 1 new Zr–C contact at a bonding distance (2.59 Å) and 1 new Zr–H contact at a bonding distance (2.32 Å). So this value isn't comparable with an intact ion's. The methods disagree on the spin of Zr(NMe2): the quartet is lower in r²SCAN-D4, by up to 0.06 eV. The relaxed Zr(NMe2) is taken as the doublet in every method.", "ωB97M-V": 5.74, "PBE0-D3(BJ)": 5.5, "r²SCAN-D4": 5.48, "B2GP-PLYP-D3(BJ)": 5.65, "CCSD(T)": 5.88}, {"member": "Zr(NMe2)(OH)", "note": "The methods disagree on the spin of Zr(NMe2)(OH): the triplet is lower in PBE0-D3(BJ) and r²SCAN-D4, by up to 0.05 eV. The relaxed Zr(NMe2)(OH) is taken as the singlet in every method. In ωB97M-V, Zr(NMe2)(OH) is a mixture of spins (⟨S²⟩ is 0.56, against 0.00 for a pure singlet), and no energy is corrected for that.", "ωB97M-V": 5.66, "PBE0-D3(BJ)": 5.58, "r²SCAN-D4": 5.55, "B2GP-PLYP-D3(BJ)": 5.56, "CCSD(T)": 5.69}, {"member": "Zr(NMe2)(OH)2", "ωB97M-V": 5.85, "PBE0-D3(BJ)": 5.86, "r²SCAN-D4": 5.88, "B2GP-PLYP-D3(BJ)": 5.83, "CCSD(T)": 5.9}, {"member": "Zr(NMe2)(OH)3", "ωB97M-V": 7.33, "PBE0-D3(BJ)": 7.22, "r²SCAN-D4": 7.15, "B2GP-PLYP-D3(BJ)": 7.36, "CCSD(T)": 7.45}], "agreement": {"margin": 0.05, "all methods": {"on_each_member's_sign": {"agree": 4, "disagree": 0}, "on_each_pair's_order": {"agree": 4, "disagree": 1, "too_close_to_tell": 1}}, "PBE0-D3(BJ) against ωB97M-V": {"on_each_member's_sign": {"agree": 4, "disagree": 0}, "on_each_pair's_order": {"agree": 5, "disagree": 1}, "mean_difference": -0.105, "mean_absolute_difference_as_percent_of_the_mean_size": 1.8, "mean_absolute_difference_in_changes_between_members_as_percent_of_their_mean_size": 15.2}, "r²SCAN-D4 against ωB97M-V": {"on_each_member's_sign": {"agree": 4, "disagree": 0}, "on_each_pair's_order": {"agree": 5, "disagree": 1}, "mean_difference": -0.13, "mean_absolute_difference_as_percent_of_the_mean_size": 2.4, "mean_absolute_difference_in_changes_between_members_as_percent_of_their_mean_size": 18.4}, "B2GP-PLYP-D3(BJ) against ωB97M-V": {"on_each_member's_sign": {"agree": 4, "disagree": 0}, "on_each_pair's_order": {"agree": 6, "disagree": 0}, "mean_difference": -0.045, "mean_absolute_difference_as_percent_of_the_mean_size": 1.0, "mean_absolute_difference_in_changes_between_members_as_percent_of_their_mean_size": 9.0}, "CCSD(T) against ωB97M-V": {"on_each_member's_sign": {"agree": 4, "disagree": 0}, "on_each_pair's_order": {"agree": 5, "disagree": 0, "too_close_to_tell": 1}, "mean_difference": 0.085, "mean_absolute_difference_as_percent_of_the_mean_size": 1.4, "mean_absolute_difference_in_changes_between_members_as_percent_of_their_mean_size": 7.8}}}, {"quantity": "the adiabatic electron affinity, in eV", "methods_and_checks": ["Single points in PySCF, in a triple-zeta basis with diffuse functions (quadruple zeta for CCSD(T)), on ωB97X-D3(BJ) structures, with a shared spin–orbit shift and, unless the value is vertical, zero-point energy. A member may never have been made. Each ion has the lowest form that any start reached. Other isomers weren't searched for, and may lie lower. The check that follows covers only the members that are marked as within it. On 36 measured adiabatic electron affinities of transition metals' compounds (mostly oxides and carbonyls, with only two halides), ωB97M-V is off by a mean of 0.20 eV (9.8%), which passes the limit of 12% that was set beforehand, as do its trends."], "members": [{"member": "Zr(NMe2)", "note": "The methods disagree on the spin of Zr(NMe2): the quartet is lower in r²SCAN-D4, by up to 0.06 eV. The relaxed Zr(NMe2) is taken as the doublet in every method. In the reference determinant of B2GP-PLYP-D3(BJ), Zr(NMe2)⁻ is a mixture of spins (⟨S²⟩ is 2.20, against 2.00 for a pure triplet), which makes B2GP-PLYP-D3(BJ) less sure.", "ωB97M-V": 0.42, "PBE0-D3(BJ)": 0.56, "r²SCAN-D4": 0.59, "B2GP-PLYP-D3(BJ)": 0.33, "CCSD(T)": 0.42}, {"member": "Zr(NMe2)(OH)", "note": "The methods disagree on the spin of Zr(NMe2)(OH): the triplet is lower in PBE0-D3(BJ) and r²SCAN-D4, by up to 0.05 eV. The relaxed Zr(NMe2)(OH) is taken as the singlet in every method. In ωB97M-V, Zr(NMe2)(OH) is a mixture of spins (⟨S²⟩ is 0.56, against 0.00 for a pure singlet), and no energy is corrected for that. Its own record has more doubts.", "ωB97M-V": 0.47, "PBE0-D3(BJ)": 0.45, "r²SCAN-D4": 0.4, "B2GP-PLYP-D3(BJ)": 0.48, "CCSD(T)": 0.57}, {"member": "Zr(NMe2)(OH)2", "note": "Zr(NMe2)(OH)2⁻ holds its electron so weakly that more diffuse functions might bind it markedly more.", "ωB97M-V": 0.17, "PBE0-D3(BJ)": 0.14, "r²SCAN-D4": 0.12, "B2GP-PLYP-D3(BJ)": 0.27, "CCSD(T)": 0.37}, {"member": "Zr(NMe2)(OH)3", "note": "No form of Zr(NMe2)(OH)3⁻ was found that holds its electron and lies less than 1 eV above Zr(NMe2)(OH)3, in ωB97X-D3(BJ) and without zero-point energy."}], "agreement": {"margin": 0.05, "all methods": {"on_each_member's_sign": {"agree": 3, "disagree": 0}, "on_each_pair's_order": {"agree": 1, "disagree": 1, "too_close_to_tell": 1}}, "PBE0-D3(BJ) against ωB97M-V": {"on_each_member's_sign": {"agree": 3, "disagree": 0}, "on_each_pair's_order": {"agree": 2, "disagree": 0, "too_close_to_tell": 1}, "mean_difference": 0.03, "mean_absolute_difference_as_percent_of_the_mean_size": 17.9, "mean_absolute_difference_in_changes_between_members_as_percent_of_their_mean_size": 56.7}, "r²SCAN-D4 against ωB97M-V": {"on_each_member's_sign": {"agree": 3, "disagree": 0}, "on_each_pair's_order": {"agree": 2, "disagree": 0, "too_close_to_tell": 1}, "mean_difference": 0.0167, "mean_absolute_difference_as_percent_of_the_mean_size": 27.4, "mean_absolute_difference_in_changes_between_members_as_percent_of_their_mean_size": 80.0}, "B2GP-PLYP-D3(BJ) against ωB97M-V": {"on_each_member's_sign": {"agree": 3, "disagree": 0}, "on_each_pair's_order": {"agree": 2, "disagree": 0, "too_close_to_tell": 1}, "mean_difference": 0.00667, "mean_absolute_difference_as_percent_of_the_mean_size": 18.9, "mean_absolute_difference_in_changes_between_members_as_percent_of_their_mean_size": 63.3}, "CCSD(T) against ωB97M-V": {"on_each_member's_sign": {"agree": 3, "disagree": 0}, "on_each_pair's_order": {"agree": 1, "disagree": 0, "too_close_to_tell": 2}, "mean_difference": 0.1, "mean_absolute_difference_as_percent_of_the_mean_size": 28.3, "mean_absolute_difference_in_changes_between_members_as_percent_of_their_mean_size": 66.7}}}, {"quantity": "the peak of the total cross section for ionisation by electrons, in Å²", "methods_and_checks": ["The binary-encounter-Bethe (BEB) model, on PySCF's Hartree–Fock orbitals with its threshold moved to DFT's ionisation energy, or on G₀W₀'s levels from ωB97X-D3(BJ). Both have core potentials beyond Ne. On 1 measured peak cross section of a transition metal's compound, BEB on Hartree–Fock's levels is off by 0.30 Å² (2.0%), but that is too few to judge."], "members": [{"member": "Zr(NMe2)", "note": "The methods disagree on the spin of Zr(NMe2): the quartet is lower in r²SCAN-D4, by up to 0.06 eV. The relaxed Zr(NMe2) is taken as the doublet in every method.", "BEB on Hartree–Fock's levels": 13.9, "BEB on G₀W₀'s levels": 16.0}, {"member": "Zr(NMe2)(OH)", "note": "The methods disagree on the spin of Zr(NMe2)(OH): the triplet is lower in PBE0-D3(BJ) and r²SCAN-D4, by up to 0.05 eV. The relaxed Zr(NMe2)(OH) is taken as the singlet in every method. In ωB97M-V, Zr(NMe2)(OH) is a mixture of spins (⟨S²⟩ is 0.56, against 0.00 for a pure singlet), and no energy is corrected for that.", "BEB on Hartree–Fock's levels": 14.8, "BEB on G₀W₀'s levels": 17.2}, {"member": "Zr(NMe2)(OH)2", "BEB on Hartree–Fock's levels": 16.1, "BEB on G₀W₀'s levels": 18.6}, {"member": "Zr(NMe2)(OH)3", "BEB on Hartree–Fock's levels": 17.1, "BEB on G₀W₀'s levels": 19.9}], "agreement": {"BEB on G₀W₀'s levels against BEB on Hartree–Fock's levels": {"on_each_member's_sign": {"agree": 4, "disagree": 0}, "on_each_pair's_order": {"agree": 6, "disagree": 0}, "mean_difference": 2.45, "mean_absolute_difference_as_percent_of_the_mean_size": 15.8, "mean_absolute_difference_in_changes_between_members_as_percent_of_their_mean_size": 20.2}}}, {"quantity": "the mean static electronic polarisability, in Å³", "methods_and_checks": ["ωB97M-V without its VV10 term, in PySCF, with all electrons in x2c-TZVPPall and diffuse functions. The polarisability is the electronic part alone, from the dipole in small static fields. The check that follows covers only the members that are marked as within it. On 16 measured polarisabilities (of hydrides, halides, three metallocenes and OsO4), ωB97M-V is off by a mean of 0.31 Å³ (3.6%), which passes the limit of 6% that was set beforehand, as do its trends."], "members": [{"member": "Zr(NMe2)", "note": "The methods disagree on the spin of Zr(NMe2): the quartet is lower in r²SCAN-D4, by up to 0.06 eV. The relaxed Zr(NMe2) is taken as the doublet in every method.", "ωB97M-V": 22.6}, {"member": "Zr(NMe2)(OH)", "note": "The methods disagree on the spin of Zr(NMe2)(OH): the triplet is lower in PBE0-D3(BJ) and r²SCAN-D4, by up to 0.05 eV. The relaxed Zr(NMe2)(OH) is taken as the singlet in every method. In ωB97M-V, Zr(NMe2)(OH) is a mixture of spins (⟨S²⟩ is 0.56, against 0.00 for a pure singlet), and no energy is corrected for that.", "ωB97M-V": 18.0}, {"member": "Zr(NMe2)(OH)2", "ωB97M-V": 14.7}, {"member": "Zr(NMe2)(OH)3", "ωB97M-V": 13.3}]}]}